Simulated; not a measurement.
{"formula": "CuHfSnS3", "space_group": "Pmma", "property": "one free layer's structure and bands, and the energy to peel it off the crystal", "method": {"name": "r²SCAN+rVV10", "program": "dft", "known_error": "In our tests its exfoliation energies lay within the wide scatter of measurements for three crystals and 35% under the one measurement for a fourth, and of gapless layers only graphene has been compared, whose work function it put 0.3 eV too low."}, "notes": ["The layer's values leave out spin–orbit coupling.", "The layer was relaxed with about 14 Å of vacuum between its images, keeping its symmetry, and wasn't tested for distortions or unstable vibrations. Its cell is converged to about 0.3% by its stress, with any steps made between relaxations in fixed cells.", "The space group and the ground state are the bulk crystal's, as are the sizes of the errors in the later notes, though their warnings about the method hold for the layer too."], "caution": "Some of these results are doubtful; see the notes after them.", "structure": {"free_layer": {"layer_group_in_its_standard_setting": "pmma", "cell": {"a": 3.589, "b": 9.661, "gamma": 90.0}, "columns": ["element", "x", "y", "height_Å"], "atoms": [["Cu", 0.0, 0.25, -0.659], ["Cu", 0.0, 0.75, 0.659], ["Hf", 0.5, 0.0, 0.0], ["Hf", 0.5, 0.5, 0.0], ["Sn", 0.0, 0.25, -3.493], ["Sn", 0.0, 0.75, 3.493], ["S", 0.0, 0.043, -1.778], ["S", 0.0, 0.457, -1.778], ["S", 0.5, 0.75, -0.802], ["S", 0.5, 0.25, 0.802], ["S", 0.0, 0.543, 1.778], ["S", 0.0, 0.957, 1.778]], "relaxed_in": "r²SCAN+rVV10"}, "bulk_crystal": {"cell": {"a": 9.646, "b": 3.553, "c": 7.396}, "sites": [["Cu", "2e", 0.25, 0, 0.0911], ["Hf", "2b", 0, 0.5, 0], ["Sn", "2e", 0.25, 0, 0.4986], ["S", "2f", 0.25, 0.5, 0.8915], ["S", "4i", 0.0441, 0, 0.2425]], "relaxed_in": "r²SCAN+rVV10", "starting_structure": "a calculated one from the Alexandria database"}}, "values": {"exfoliation_energy_meV_per_Å2": 35.8, "exfoliation_energy_meV_per_atom": 102, "layer_band_gap_eV": 0.0, "layer_states_at_fermi_level_per_eV_per_atom": 0.22, "layer_work_function_eV": 3.78, "layer_magnetic_order": "none", "layer_thickness_between_outermost_nuclei_Å": 6.99, "layer_strain_when_freed_percent": {"least": 0.2, "greatest": 1.0}, "layer_spacing_in_the_crystal_Å": 7.4, "shortest_contact_between_layers_Å": 3.41}, "ground_state": {"method": "r²SCAN+rVV10", "program": "dft", "energy_above_hull_meV_per_atom": 106, "magnetic_order": "none"}, "notes_on_the_results": {"notes": ["The shortest contact between the crystal's layers is Sn–S, which may be partly a chemical bond, unlike those in the van der Waals crystals of our tests.", "The remaining notes are on the crystal's structure and ground state.", "The crystal's relaxation began in space group P2_1/m with 12 atoms in the primitive cell, and ended within 0.03 Å of the higher symmetry of space group Pmma."]}, "run_times": {"this_property": ["r²SCAN+rVV10 single point, 10 runs (12 atoms): from 21 s (96 k-points, cell with vacuum) to 70 s (96 k-points, spin-polarised, cell with vacuum) on 16 vCPUs, summing to 7.6 min.", "r²SCAN+rVV10 relaxation in a fixed cell, 4 runs (12 atoms, 96 k-points, cell with vacuum): from 31 s to 36 s (both of those: 5 steps) on 16 vCPUs (Intel Xeon), summing to 2.3 min.", "r²SCAN+rVV10 single point with band energies (12 atoms, 96 k-points, bands at 83 k-points, cell with vacuum): 27 s on 16 vCPUs (Intel Xeon).", "Together these used 2.8 vCPU-hours."]}}